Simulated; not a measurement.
{"formula": "TiGeF6", "space_group": "Fm-3m", "property": "electric field gradients and quadrupole couplings", "method": {"name": "r²SCAN+U (U = 1.4 eV on Ti)", "program": "dft", "known_error": "In our tests on 74 crystals, none a known magnet or with a U, 83 quadrupole couplings lay typically 10% from the measured ones, but small ones can be far off, and in four salts with nearly degenerate d orbitals Fe's Mössbauer splittings were mostly 1.6 to 3 times too large."}, "notes": ["The gradients are for atoms at rest. Vzz is the tensor's principal value of largest size.", "The remaining notes are on the crystal's structure and ground state.", "In our tests on five chlorides and bromides, the gap in r²SCAN with a U was up to 1.5 eV too narrow. We have tested no fluoride, whose gap may be several eV too narrow."], "structure": {"cell": {"a": 8.2}, "sites": [["Ti", "4a", 0, 0, 0], ["Ge", "4b", 0.5, 0.5, 0.5], ["F", "24e", 0.229, 0, 0]], "relaxed_in": "r²SCAN+U (U = 1.4 eV on Ti)", "starting_structure": "a calculated one from the Alexandria database"}, "values": {"sites": {"Ti": {"Vzz_1e21_V_per_m2": 0.0}, "Ge": {"Vzz_1e21_V_per_m2": 0.0}, "F": {"Vzz_1e21_V_per_m2": 9.13, "asymmetry": 0.0, "Vzz_axis": "along ⟨100⟩ (towards a neighbouring Ti)"}}}, "ground_state": {"method": "r²SCAN+U", "program": "dft", "energy_above_hull_meV_per_atom": 61, "magnetic_order": "none"}, "notes_on_the_results": {"notes": ["Among the atoms of F, Vzz lies along 3 different directions.", "By Löwdin's projections, F's p orbital along the axis of Vzz holds 1.76 electrons, and the two across it 1.91 each on average. These counts move charge from anions to cations, so they compare only between sites with like neighbours, and to about 0.03 electron. In our tests an imbalance of under 0.2 electron followed the gradient poorly."]}, "run_times": {"this_property": ["r²SCAN+U single point with electric field gradients (8 atoms, 7×7×7 k-mesh): 8 s on 4 vCPUs (AMD EPYC).", "r²SCAN+U single point (8 atoms, 7×7×7 k-mesh): 7 s on 4 vCPUs (AMD EPYC).", "Together these used 60 vCPU-seconds."]}}